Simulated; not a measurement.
{"formula": "Mg5Pd4Zn", "space_group": "P4/mmm", "property": "relaxed structure and formation energy", "method": {"name": "r²SCAN", "program": "dft", "known_error": "On alloys and other crystals with few anions or none in our tests, it missed measured formation enthalpies by 0.05 eV per atom and volumes by 1.5% on average. Its competing phases and elements may have used any of our builds. Put on one zero, their energies agreed within 0.13 meV per atom in nine of ten, but about one magnetic run in fifty ended in another state."}, "notes": ["A learned potential took the relaxation's first steps, and DFT finished it. No distortion of lower symmetry was looked for, except any that an order of spins or orbitals brings, so the crystal may be unstable against one.", "The hull is built from a list of measured and predicted phases of these elements, in the same method. Most of those were relaxed by a learned potential and then loosely by DFT, which in a few left the potential's cell as it was.", "In our tests the cohesive energies of 22 transition metals missed by 0.4 eV per atom on average, and a compound carries its elements' errors in proportion.", "The states at the Fermi level are averaged over about 0.1 eV.", "A label such as Mg1 counts that element's sites, in the structure's order.", "The formation energy is relative to hcp Mg, fcc Pd (ferromagnetic in r²SCAN, unlike the real metal; the moments lower that metal by about 10 meV per Pd atom) and hcp Zn.", "Our list of phases has no other structure of this formula, so none was compared."], "values": {"formation_energy_eV_per_atom": -0.602, "energy_above_hull_meV_per_atom": 17, "cohesive_energy_eV_per_atom": 3.24, "band_gap_eV": 0.0, "states_at_fermi_level_per_eV_per_atom": 0.31, "unenhanced_sommerfeld_coefficient_mJ_per_K2_per_mol_of_atoms": 0.73, "density_g_per_cm3": 6.36, "volume_Å3_per_atom": 15.99, "magnetic_order": "none", "dimensions_of_bonding": 3, "is_polar": false, "nearest_neighbours_Å": {"Mg–Pd": 2.72, "Mg–Zn": 2.82}, "neighbours": {"Mg1": "8 Pd at 2.73 Å and 6 Mg (2 at 3.13 and 4 at 3.17 Å)", "Mg2": "8 Pd at 2.74 Å and 6 Mg (1 at 3.12, 1 at 3.13 and 4 at 3.17 Å)", "Mg3": "4 Pd at 2.72 Å, 4 Zn at 2.82 Å and 5 Mg (1 at 3.12 and 4 at 3.17 Å)", "Pd1": "8 Mg (4 at 2.73 and 4 at 2.74 Å) and 6 Pd (1 at 3.11, 1 at 3.15 and 4 at 3.17 Å)", "Pd2": "8 Mg (4 at 2.72 and 4 at 2.74 Å), 5 Pd (1 at 3.15 and 4 at 3.17 Å) and 1 Zn at 3.25 Å", "Zn": "8 Mg at 2.82 Å, 4 Zn at 3.17 Å and 2 Pd at 3.25 Å"}, "lowest_mixture_of_other_formulas": [{"formula": "MgPd", "space_group": "Pm-3m", "share_of_atoms": 0.6, "formation_energy_eV_per_atom": -0.717, "structure_is_from": "the Materials Project"}, {"formula": "Mg2PdZn", "space_group": "Cmcm", "share_of_atoms": 0.4, "formation_energy_eV_per_atom": -0.471, "structure_is_by_analogy": true}], "energy_above_that_mixture_meV_per_atom": 17}, "structure": {"cell": {"a": 3.17, "c": 15.914}, "sites": [["Mg", "1a", 0, 0, 0], ["Mg", "2g", 0, 0, 0.1968], ["Mg", "2g", 0, 0, 0.3926], ["Pd", "2h", 0.5, 0.5, 0.0978], ["Pd", "2h", 0.5, 0.5, 0.2955], ["Zn", "1d", 0.5, 0.5, 0.5]], "relaxed_in": "r²SCAN", "before_relaxation": {"source": "a calculated one from the Alexandria database", "space_group": "P4/mmm", "cell": {"a": 3.223, "c": 15.847}, "sites": [["Mg", "1a", 0, 0, 0], ["Mg", "2g", 0, 0, 0.196], ["Mg", "2g", 0, 0, 0.3916], ["Pd", "2h", 0.5, 0.5, 0.0974], ["Pd", "2h", 0.5, 0.5, 0.2951], ["Zn", "1d", 0.5, 0.5, 0.5]]}}, "notes_on_the_results": {"notes": ["The relaxed crystal is itself among the listed phases, one from Alexandria.", "No lower state came from starting with parallel spins."]}, "run_times": {"relaxation_and_ground_state": ["The learned potential PET-MAD, first guess at the structure, which DFT may not use (10 atoms): 10 s on 4 vCPUs (Intel Xeon).", "r²SCAN single point, 5 runs (10 atoms): from 10 s (50 k-points, spin-polarised) to 19 s (256 k-points, spin-polarised, light settings) on 4 vCPUs (AMD EPYC), summing to 73 s.", "r²SCAN relaxation, 2 runs (10 atoms, 5 steps): 10 s (288 k-points) and 10 s (512 k-points) on 16 vCPUs (AMD EPYC).", "r²SCAN single point with band energies (10 atoms, 288 k-points, bands at 162 k-points): 10 s on 16 vCPUs (AMD EPYC).", "Together these used 14 vCPU-minutes."]}}